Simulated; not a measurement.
{"formula": "Ag2MnV2Te6", "space_group": "C2/m", "property": "band gap", "method": {"name": "HSE06, without phonons or spin–orbit coupling", "program": "dft", "known_error": "In our tests HSE06 left no gap in two magnets that are measured to have one of about 1 eV or more."}, "notes": ["The calculation keeps the crystal's symmetry, so it could miss a gap that needs orbitals or charges to order, or atoms to pair.", "The remaining notes are on the crystal's structure and ground state.", "r²SCAN+rVV10 can give a metal moments that are too large, or that the real one lacks, and can choose the wrong order."], "caution": "The crystal's structure or ground state is in some doubt; see the notes after the results.", "structure": {"cell": {"a": 6.824, "b": 11.639, "c": 7.352, "beta": 105.77}, "sites": [["Ag", "4g", 0, 0.1777, 0], ["Mn", "2c", 0, 0, 0.5], ["V", "4h", 0, 0.3515, 0.5], ["Te", "4i", 0.2557, 0, 0.2613], ["Te", "8j", 0.2239, 0.1715, 0.7166]], "relaxed_in": "r²SCAN+rVV10", "starting_structure": "a calculated one from the Alexandria database"}, "values": {"band_gap_eV": 0.0}, "ground_state": {"method": "r²SCAN+rVV10", "program": "dft", "energy_above_hull_meV_per_atom": 104, "band_gap_eV": 0.0, "band_gap_with_spin_orbit_eV": 0.0, "magnetic_order": "ferromagnetic", "kind_of_order_is_decided_in_this_method": false}, "notes_on_the_results": {"notes": ["Neither spin has a gap at the Fermi level in HSE06.", "The remaining notes are on the crystal's structure and ground state.", "The magnetic order is undecided, since the lowest states are too close to rank with confidence."]}, "run_times": {"this_property": ["HSE06 single point with band energies (11 atoms, 63 k-points, bands at 12 k-points, spin-polarised): 2.6 min on 16 vCPUs (Intel Xeon).", "HSE06 single point with band energies (11 atoms, 63 k-points, bands at 12 k-points, spin-polarised): 2.0 min on 32 vCPUs (Intel Xeon).", "PBEsol+U single point, 2 runs (11 atoms, 12 k-points, spin-polarised): 11 to 19 s each on 4 vCPUs (Intel Xeon).", "PBEsol+U search for the lowest filling of the orbitals (11 atoms, 12 k-points, spin-polarised, light settings): 38 s on 4 vCPUs (Intel Xeon).", "Together these used 1.8 vCPU-hours."]}}